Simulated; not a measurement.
{"formula": "RbK2AlP2", "space_group": "Ibam", "property": "electric field gradients and quadrupole couplings", "method": {"name": "r²SCAN+rVV10", "program": "dft", "known_error": "In our tests on 74 crystals, 83 quadrupole couplings of various elements lay typically 10% from the measured ones, and within 25% four times in five, though small ones can be far off."}, "notes": ["The gradients are for atoms at rest. Vzz is the tensor's principal value of largest size. A coupling is the size of eQVzz/h, for the isotope's tabulated quadrupole moment Q (Stone, IAEA, INDC(NDS)-0833, 2021)."], "caution": "The crystal's structure or ground state is in some doubt; see the notes after the results.", "values": {"sites": {"Rb": {"Vzz_1e21_V_per_m2": -11.9, "asymmetry": 0.04, "isotope": "87Rb", "quadrupole_coupling_size_MHz": 38.4, "highest_NQR_line_MHz": 19.2}, "K": {"Vzz_1e21_V_per_m2": -3.38, "asymmetry": 0.67, "isotope": "39K", "quadrupole_coupling_size_MHz": 4.93, "highest_NQR_line_MHz": 2.64}, "Al": {"Vzz_1e21_V_per_m2": -0.34, "asymmetry": 0.78, "Vzz_axis": "along c", "isotope": "27Al", "quadrupole_coupling_size_MHz": 1.19, "highest_NQR_line_MHz": 0.326}, "P": {"Vzz_1e21_V_per_m2": -3.52, "asymmetry": 0.19}}}, "structure": {"cell": {"a": 8.025, "b": 13.774, "c": 6.449}, "sites": [["Rb", "4a", 0, 0, 0.25], ["K", "8j", 0.193, 0.3162, 0], ["Al", "4b", 0.5, 0, 0.25], ["P", "8j", 0.1679, 0.5904, 0]], "relaxed_in": "r²SCAN+rVV10", "starting_structure": "a calculated one, made by putting other elements into a structure from the Materials Project or the Crystallography Open Database and relaxing it with the learned potential PET-OMat"}, "ground_state": {"method": "r²SCAN+rVV10", "program": "dft", "energy_above_hull_meV_per_atom": 23, "magnetic_order": "none"}, "notes_on_the_results": {"notes": ["By Löwdin's projections, Al's p orbital along the axis of Vzz holds 0.58 electrons, and the two across it 0.67 each on average. These counts move charge from anions to cations, so they compare only between sites with like neighbours, and to about 0.03 electron. In our tests an imbalance of under 0.2 electron followed the gradient poorly.", "The remaining notes are on the crystal's structure and ground state.", "At its size, the gap in r²SCAN+rVV10 is typically 20 to 40% too narrow, by our tests, and can be under half the real one."]}, "run_times": {"this_property": ["r²SCAN+rVV10 single point with electric field gradients (12 atoms, 120 k-points): 22 s on 4 vCPUs (Intel Xeon).", "r²SCAN+rVV10 single point (12 atoms, 120 k-points): 32 s on 4 vCPUs (Intel Xeon).", "Together these used 3.6 vCPU-minutes."]}}